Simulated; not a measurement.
{"formula": "RhPb2", "space_group": "I4/mcm", "property": "plasma frequency and Fermi velocity", "method": {"name": "r²SCAN", "program": "The DFT code and BoltzTraP2 26.3.1", "known_error": "In our tests on 28 metals, its plasma frequencies missed the measured ones by 13% in the median and were mostly too high, most of all in the magnets Fe and FeSn, at 1.7 and 2.6 times the measured."}, "notes": ["BoltzTraP2 interpolated the bands from 150 irreducible k-points. The sums over the Fermi surface are at 300 K, without spin–orbit coupling. The plasma frequency is Drude's, unscreened. All electrons are taken to have one mean free path λ, which isn't calculated. Correlations that make electrons heavier are left out."], "values": {"plasma_frequency_eV": 4.34, "rms_fermi_velocity_1e5_m_per_s": 5.67, "resistivity_times_mean_free_path_1e-16_ohm_m2": 16.7, "lowest_plasma_frequency_eV": 3.71, "highest_plasma_frequency_eV": 4.61, "resistivity_times_mean_free_path_along_best_axis_1e-16_ohm_m2": 15.2, "resistivity_times_mean_free_path_along_worst_axis_1e-16_ohm_m2": 20.7}, "structure": {"cell": {"a": 6.722, "c": 5.886}, "sites": [["Rh", "4a", 0, 0, 0.25], ["Pb", "8h", 0.1657, 0.6657, 0]], "relaxed_in": "r²SCAN", "starting_structure": "a measured one from the Crystallography Open Database"}, "ground_state": {"method": "r²SCAN", "program": "dft", "energy_above_hull_meV_per_atom": 13, "magnetic_order": "none"}, "notes_on_the_results": {"notes": ["The plasma frequency is 4.61 eV in the ab plane and 3.71 along c, with a root mean square of 4.34. On their own k-mesh, these sums have 0.50 states per eV and atom at the Fermi level.", "The resistivity times λ is 15.2 × 10⁻¹⁶ Ω m² in the ab plane and 20.7 along c, with a harmonic mean of 16.7."]}, "run_times": {"this_property": ["r²SCAN single point with band energies, 2 runs (6 atoms, 7×7×7 k-mesh): 13 s (bands at 66 k-points) and 18 s (bands at 150 k-points) on 4 vCPUs (AMD EPYC).", "r²SCAN single point with band energies (6 atoms, 7×7×7 k-mesh, bands at 320 k-points): 10 s on 16 vCPUs (AMD EPYC).", "BoltzTraP2, band interpolation and Boltzmann transport, 2 runs (6 atoms, 5 bands): 10 s (66 irreducible k-points) and 12 s (150 irreducible k-points) on 4 vCPUs (AMD EPYC).", "Together these used 6.2 vCPU-minutes."]}}